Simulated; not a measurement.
{"subject": "Diffusion of one Mo adatom at a close-packed step of Rh(100)", "series": ["Adatoms at a close-packed step of Rh(100), in which the adatom changes", "Mo adatoms at a close-packed step of metals' fcc (100) faces, in which the substrate's metal changes"], "substrate": "The cell has Rh₈₀ and one adatom, in 10.69 × 12.25 Å at 84°, and is 23.4 Å high. It was cut from the fcc crystal (a = 3.780 Å in PBEsol), with close-packed rows along x, and its lowest 40 atoms are held. The slab is the vicinal (9 1 1) face, whose straight steps have no kinks and lie only four or five rows apart. The clean slab was relaxed in each semilocal method, also from one random shake, which found nothing lower by over 0.02 eV. No other reconstruction was tried, whatever the real face does.", "method": {"PBEsol": "Plane-wave PAW in the DFT code, with a cutoff of 420 eV (the middle of a smooth one), 3 × 3 k-points centred on Γ, Gaussian smearing of 0.15 eV extrapolated to zero, and a dipole correction. Spin is collinear, with a free moment. Each site and saddle is converged to 0.03 eV/Å on DFT's own forces, and each saddle's DFT curvature along its path is negative or nearly zero, unless a doubt says otherwise. Forces had an SCF tolerance of 1e-6 eV an atom, which is looser than the default. Each energy had the default, and the program's search for lower electronic states. In a magnetic slab that search keeps the order of the slab's moments.", "r²SCAN+rVV10": "Converged in the same way at its own lattice constant (+0.2%), with a cutoff of 450 eV. Its points began at PBEsol's, and it had no search of its own for other sites or paths.", "RPBE": "Converged in the same way at its own lattice constant (+1.9%), with a cutoff of 420 eV. Its points began at PBEsol's, and it had no search of its own for other sites or paths.", "search": "The learned potential PET-MAD-S v1.6.0, corrected to this case's 36 PBEsol points, proposed the structures. From 23 unlike places it found 5 sites and traced 5 paths between sites, and 3 exchanges with one surface atom, of which DFT followed the lowest if it came within about 0.6 eV of the hops. Every energy here is DFT's, but which sites a saddle joins, and the stability of each point in other directions, rest on that corrected potential.", "left_out": "The energies have no zero-point or thermal part, and no spin–orbit coupling. The cell is neutral, and the surface has no defects but those named."}, "known_errors": ["Against 5 measured barriers along steps, r²SCAN+rVV10's median error is 35% (0.27 eV), and against 10 measured Ehrlich–Schwoebel barriers it is 0.15 eV (120% of their mean size), with 0.68 eV the worst. PBEsol's are 39% and 136%, and RPBE's 30% and 98%. Always guessing the median measured value would err by 18% and 0.05 eV (44%), so both miss our marks. It was noticed afterwards that one measured descent probably counts from a trap at the step's brink. Counted so, r²SCAN+rVV10's median error falls to 0.10 eV (85%), which still misses. Real steps have kinks, at which descent can be easier. On flat faces, mostly of metals, r²SCAN+rVV10's barriers have a median error of 26% against 87 measurements, which misses our mark of 20%.", "Against 26 measured adsorption energies of metal atoms, nearly all on metals, r²SCAN+rVV10's median error is 26% (0.53 eV; always guessing the measured median gives 15%), and it binds too strongly in 21. That misses our mark of 10%.", "A harder search from other starts, begun on another potential, was made for 7 random cases of this sort (1 slower one had not ended, and may do worse). It changed none of 27 barriers by over 0.03 eV, and 1 more had a value in only one of the searches. Rearranged structures are only met by chance, and it met one over 0.1 eV below the usual search's lowest in none of those cases.", "In 4 random cases at steps, one more layer with a finer k-mesh and more vacuum changed barriers by a mean of 0.02 eV (4% of their mean size) and at most 0.05 eV, and adsorption energies by a mean of 0.01 eV (1% or less of their mean size) and at most 0.01 eV. It changed one case's Ehrlich–Schwoebel barriers by more, from +0.09 to -0.06 eV by a hop, and from -0.07 to -0.16 by exchange. Wider terraces weren't tried. "], "meanings": "An adsorption energy is from the clean slab and the free atom, and is negative where the atom binds. The terrace's hop runs along the step, between the first and second rows behind the edge's own. A barrier for descending counts from the lowest site at the brink, or from the terrace's if the brink has none. An Ehrlich–Schwoebel barrier is the descent's saddle less that of the terrace's hop. In an exchange the adatom takes the place of an atom of the edge, and pushes it out to the step's foot. Exchange on the terrace and along the foot isn't covered, though on some (100) faces it is the terrace's easier move.", "doubts": ["Some of these results are doubtful; see the notes after them."], "energies_eV": {"barrier for hopping on the terrace": {"PBEsol": 1.337, "r²SCAN+rVV10": 1.324, "RPBE": 1.253}, "barrier for hopping along the step's foot": {"PBEsol": 1.0, "r²SCAN+rVV10": 0.993, "RPBE": 0.925}, "barrier for descending by a hop": {"PBEsol": 1.94, "r²SCAN+rVV10": 1.763, "RPBE": 1.674}, "Ehrlich–Schwoebel barrier, by a hop": {"PBEsol": 0.933, "r²SCAN+rVV10": 0.822, "RPBE": 0.738}, "barrier for descending by exchange": {"PBEsol": 0.597, "r²SCAN+rVV10": 0.498, "RPBE": 0.449}, "Ehrlich–Schwoebel barrier, by exchange": {"PBEsol": -0.41, "r²SCAN+rVV10": -0.443, "RPBE": -0.487}, "adsorption energy at the step's foot": {"PBEsol": -7.031, "r²SCAN+rVV10": -5.93, "RPBE": -5.506}}, "agreement_between_methods": ["The barrier for hopping along the step's foot spans 0.075 eV among these 3 methods, or 8% of their mean size.", "The adsorption energy at the step's foot spans 1.525 eV among these 3 methods, or 25% of their mean size.", "Of descent by a hop and descent by exchange, descent by exchange is lower in PBEsol, r²SCAN+rVV10 and RPBE.", "They agree on the sign of each energy that more than one of them gives."], "rates_per_second": {"about": "At 25, 100, 250 and 400 °C, for crossing one copy of that saddle from the site that its barrier counts from, by transition-state theory with no tunnelling or recrossing. Every method takes PBEsol's prefactors, which treat the adatom alone, on a held slab, as a quantum harmonic oscillator. The prefactors haven't been checked against measurements, and an error of 0.1 eV in a barrier changes a rate 49-fold at 25 °C and 5.6-fold at 400 °C.", "hopping on the terrace": {"prefactor": "2.7e12, 2.7e12, 2.7e12, 2.7e12 (from vibrations of 4.2, 4.3 and 6.5 THz at the site, and 5.8 and 7.5 THz across the saddle)", "PBEsol": "6.8e-11, 2.4e-6, 3.6e-1, 2.7e2", "r²SCAN+rVV10": "1.1e-10, 3.6e-6, 4.8e-1, 3.3e2", "RPBE": "1.8e-9, 3.3e-5, 2.3e0, 1.1e3", "fastest_over_slowest": "26, 14, 6.4, 4.3"}, "hopping along the step's foot": {"prefactor": "5.2e12, 5.2e12, 5.1e12, 5.1e12 (from vibrations of 4.2, 4.2 and 6.3 THz at the site, and 3.2 and 6.7 THz across the saddle)", "PBEsol": "6.5e-5, 1.6e-1, 1.2e3, 1.7e5", "r²SCAN+rVV10": "8.5e-5, 2.0e-1, 1.4e3, 1.9e5", "RPBE": "1.2e-3, 1.7e0, 6.3e3, 6.1e5", "fastest_over_slowest": "19, 10, 5.3, 3.6"}, "descending by a hop": {"prefactor": "3.0e12, 3.0e12, 3.0e12, 3.0e12 (from vibrations of 3.9, 4.2 and 6.6 THz at the site, and 5.3 and 6.7 THz across the saddle)", "PBEsol": "4.9e-21, 1.9e-14, 6.1e-7, 9.0e-3", "r²SCAN+rVV10": "4.8e-18, 4.6e-12, 3.1e-5, 1.9e-1", "RPBE": "1.5e-16, 7.4e-11, 2.2e-4, 8.8e-1", "fastest_over_slowest": "3.1e4, 3.9e3, 3.7e2, 98"}, "descending by exchange": {"prefactor": "2.7e12, 2.7e12, 2.7e12, 2.7e12 (assumed to be that for hopping on the terrace, so these rates may be tenfold off or more)", "PBEsol": "2.2e2, 2.4e4, 4.9e6, 9.3e7", "r²SCAN+rVV10": "1.0e4, 5.1e5, 4.4e7, 5.1e8", "RPBE": "7.0e4, 2.4e6, 1.3e8, 1.2e9", "fastest_over_slowest": "3.2e2, 1.0e2, 27, 13"}}, "sites_and_saddles_in_PBEsol": {"terrace site": {"nearest_neighbours_A": "2 Rh at 2.36, 2 Rh at 2.38", "distance_beyond_the_edge's_row_A": -3.93, "height_over_the_edge's_row_A": 1.54, "most_displaced_atom_of_the_slab": "Rh, by 0.14 Å", "adatom's_Bader_charge_e": 0.73, "adatom's_Hirshfeld_moment_muB": 0.0, "change_in_the_work_function_eV": -0.52, "atoms_around_the_adatom_A": "Mo 0.00 0.00 0.00; Rh -1.37 1.54 -1.15; Rh 1.37 1.54 -1.15; Rh 1.36 -1.17 -1.56; Rh -1.36 -1.17 -1.56; Rh 0.00 0.46 -3.26"}, "saddle on the terrace": {"energy_over_the_terrace_site_eV": 1.337, "nearest_neighbours_A": "2 Rh at 2.19", "distance_beyond_the_edge's_row_A": -3.95, "height_over_the_edge's_row_A": 1.68, "most_displaced_atom_of_the_slab": "Rh, by 0.18 Å", "adatom's_Bader_charge_e": 0.66, "adatom's_Hirshfeld_moment_muB": 0.0, "change_in_the_work_function_eV": -0.51, "adatom's_rough_share_of_the_motion_along_the_path": 0.94, "atoms_around_the_adatom_A": "Mo 0.00 0.00 0.00; Rh 0.00 1.73 -1.34; Rh 0.00 -1.24 -1.80; Rh 2.66 -1.08 -1.76; Rh -2.66 -1.08 -1.76; Rh 2.67 1.56 -1.38; Rh -2.67 1.57 -1.38; Rh -1.34 0.50 -3.38; Rh 1.34 0.50 -3.39"}, "site at the brink": {"energy_over_the_terrace_site_eV": 0.329, "nearest_neighbours_A": "2 Rh at 2.36, 2 Rh at 2.41", "distance_beyond_the_edge's_row_A": -1.31, "height_over_the_edge's_row_A": 1.55, "most_displaced_atom_of_the_slab": "Rh, by 0.14 Å", "adatom's_Bader_charge_e": 0.7, "adatom's_Hirshfeld_moment_muB": 0.0, "change_in_the_work_function_eV": -0.56, "atoms_around_the_adatom_A": "Mo 0.00 0.00 0.00; Rh 1.36 -1.11 -1.57; Rh -1.37 -1.12 -1.56; Rh -1.37 1.53 -1.26; Rh 1.37 1.53 -1.26; Rh 0.00 0.50 -3.29"}, "saddle of the descent by a hop": {"energy_over_the_terrace_site_eV": 2.269, "nearest_neighbours_A": "2 Rh at 2.20", "distance_beyond_the_edge's_row_A": 0.71, "height_over_the_edge's_row_A": 1.57, "most_displaced_atom_of_the_slab": "Rh, by 0.17 Å", "adatom's_Bader_charge_e": 0.6, "adatom's_Hirshfeld_moment_muB": 0.99, "cell's_moment_muB": 0.84, "change_in_the_work_function_eV": -0.64, "adatom's_rough_share_of_the_motion_along_the_path": 0.94, "atoms_around_the_adatom_A": "Mo 0.00 0.00 0.00; Rh -1.47 -0.44 -1.57; Rh 1.48 -0.44 -1.57; Rh 0.00 1.21 -3.10; Rh 0.00 -1.48 -3.59; Rh 1.35 -3.05 -2.01; Rh -1.35 -3.05 -2.01"}, "saddle of the descent by exchange": {"energy_over_the_terrace_site_eV": 0.926, "nearest_neighbours_A": "1 Rh at 2.25, 1 Rh at 2.28, 1 Rh at 2.35, 1 Rh at 2.48, 1 Rh at 2.62", "distance_beyond_the_edge's_row_A": -1.04, "height_over_the_edge's_row_A": 0.91, "most_displaced_atom_of_the_slab": "Rh, by 0.87 Å", "adatom's_Bader_charge_e": 0.77, "adatom's_Hirshfeld_moment_muB": 0.0, "change_in_the_work_function_eV": -0.23, "adatom's_rough_share_of_the_motion_along_the_path": 0.3, "atoms_around_the_adatom_A": "Mo 0.00 0.00 0.00; Rh -1.18 1.89 -0.30; Rh -1.18 -1.69 -0.98; Rh 1.85 1.29 -0.66; Rh 1.71 -1.47 -1.01; Rh 0.32 0.16 -2.60; Rh -2.30 0.16 -2.64; Rh 0.36 2.84 -2.21; Rh -3.66 1.21 -0.72; Rh 0.35 -2.51 -3.08; Rh 3.04 0.16 -2.70; Rh -3.71 -1.42 -1.10"}, "site at the step's foot": {"nearest_neighbours_A": "3 Rh at 2.41, 1 Rh at 2.42, 1 Rh at 2.67", "distance_beyond_the_edge's_row_A": 2.72, "height_over_the_edge's_row_A": -0.2, "most_displaced_atom_of_the_slab": "Rh, by 0.13 Å", "adatom's_Bader_charge_e": 0.79, "adatom's_Hirshfeld_moment_muB": 0.0, "change_in_the_work_function_eV": -0.26, "atoms_around_the_adatom_A": "Mo 0.00 0.00 0.00; Rh 1.38 -1.07 -1.66; Rh -1.38 -1.07 -1.66; Rh -1.36 1.55 -1.25; Rh 1.36 1.56 -1.25; Rh 0.00 -2.66 -0.17; Rh 0.00 0.54 -3.38; Rh 2.70 -2.74 -0.18; Rh -2.70 -2.74 -0.18"}, "saddle along the step's foot": {"energy_over_the_terrace_site_eV": 0.603, "nearest_neighbours_A": "1 Rh at 2.27, 1 Rh at 2.41, 1 Rh at 2.53, 1 Rh at 2.54", "distance_beyond_the_edge's_row_A": 2.17, "height_over_the_edge's_row_A": 0.15, "most_displaced_atom_of_the_slab": "Rh, by 0.25 Å", "adatom's_Bader_charge_e": 0.75, "adatom's_Hirshfeld_moment_muB": 0.0, "change_in_the_work_function_eV": -0.22, "adatom's_rough_share_of_the_motion_along_the_path": 0.87, "atoms_around_the_adatom_A": "Mo 0.00 0.00 0.00; Rh -0.21 -0.49 -2.21; Rh 1.18 -2.07 -0.39; Rh -1.53 -1.97 -0.41; Rh -0.20 2.06 -1.47; Rh 2.47 -0.44 -1.93; Rh -2.90 -0.45 -1.97; Rh 2.47 2.16 -1.62; Rh -2.88 2.15 -1.63; Rh -0.21 -3.15 -2.44; Rh 1.15 1.13 -3.66; Rh -1.57 1.14 -3.67"}}, "clean_surface": {"work_function_eV": {"PBEsol": 5.1, "r²SCAN+rVV10": 5.05, "RPBE": 4.79}, "largest_Hirshfeld_moment_of_an_atom_muB": {"PBEsol": 0.0, "r²SCAN+rVV10": 0.63, "RPBE": 0.0}}, "free_atom": {"moment_muB": {"PBEsol": 6.0, "r²SCAN+rVV10": 6.0, "RPBE": 6.0}}, "notes_on_the_results": {"doubts": ["For the terrace site, saddle on the terrace, site at the brink, saddle of the descent by a hop, saddle of the descent by exchange, site at the step's foot, saddle along the step's foot and clean slab, the program warned in r²SCAN+rVV10 that it couldn't confirm the electronic state as the lowest.", "The clean slab is magnetic in r²SCAN+rVV10 (up to 0.63 μB on an atom), but not in PBEsol and RPBE. That magnetism may be an error of the functional, which its values then carry."]}, "run_times": ["r²SCAN+rVV10 relaxation of a bulk metal in the DFT code (1 atoms): 9 s on 8 vCPUs (AMD EPYC).", "r²SCAN+rVV10 relaxation of a clean slab (80 atoms): 2,379 s on 16 vCPUs (AMD EPYC).", "PBEsol relaxation of a bulk metal in the DFT code (1 atoms): 8 s on 8 vCPUs (AMD EPYC).", "PBEsol relaxation of a clean slab, 2 runs (80 atoms): 96 to 329 s each on 16 vCPUs (AMD EPYC).", "search for sites and paths on the learned potential PET-MAD-S v1.6.0 (81 atoms): 458 s on 8 vCPUs (AMD EPYC).", "PBEsol single points that steer the search in the DFT code, 6 runs (81 atoms): 144 to 546 s each on 16 vCPUs (AMD EPYC, Intel Xeon).", "search for sites and paths on the learned potential PET-MAD-S v1.6.0, corrected to the DFT points so far, 3 runs (81 atoms): 271 to 588 s each on 8 vCPUs (Intel Xeon).", "PBEsol points that settle a minimum, and its search for lower states, in the DFT code, 3 runs (81 atoms): 537 to 1,218 s each on 16 vCPUs (AMD EPYC, AMD EPYC 9755, Intel Xeon).", "PBEsol points that settle a saddle, and its search for lower states, in the DFT code, 5 runs (81 atoms): 654 to 2,343 s each on 16 vCPUs (AMD EPYC, AMD EPYC 9755, Intel Xeon).", "PBEsol single point of a clean slab, with the search for lower states, in the DFT code (80 atoms): 294 s on 16 vCPUs (AMD EPYC).", "PBEsol states of a free atom in the DFT code (1 atoms): 10 s on 8 vCPUs (AMD EPYC).", "PBEsol single points for the adatom's vibrations in the DFT code, 6 runs (81 atoms): 278 to 1,424 s each on 16 vCPUs (AMD EPYC 9755, Intel Xeon, Intel Xeon 6975P-C).", "r²SCAN+rVV10 single point of a clean slab, with the search for lower states, in the DFT code (80 atoms): 3,438 s on 16 vCPUs (AMD EPYC).", "r²SCAN+rVV10 states of a free atom in the DFT code (1 atoms): 25 s on 8 vCPUs (AMD EPYC).", "r²SCAN+rVV10 points that settle a minimum, and its search for lower states, in the DFT code, 3 runs (81 atoms): 3,359 to 4,329 s each on 16 vCPUs (AMD EPYC, Intel Xeon).", "r²SCAN+rVV10 points that settle a saddle, and its search for lower states, in the DFT code, 4 runs (81 atoms): 3,050 to 10,025 s each on 16 vCPUs (AMD EPYC, Intel Xeon).", "RPBE relaxation of a bulk metal in the DFT code (1 atoms): 8 s on 8 vCPUs (AMD EPYC).", "RPBE relaxation of a clean slab, 2 runs (80 atoms): 199 to 441 s each on 16 vCPUs (AMD EPYC).", "RPBE single point of a clean slab, with the search for lower states, in the DFT code (80 atoms): 369 s on 16 vCPUs (AMD EPYC).", "RPBE states of a free atom in the DFT code (1 atoms): 9 s on 8 vCPUs (AMD EPYC).", "RPBE points that settle a minimum, and its search for lower states, in the DFT code, 3 runs (81 atoms): 661 to 1,322 s each on 16 vCPUs (AMD EPYC, Intel Xeon, Intel Xeon 6975P-C).", "RPBE points that settle a saddle, and its search for lower states, in the DFT code, 4 runs (81 atoms): 588 to 790 s each on 16 vCPUs (AMD EPYC)."]}